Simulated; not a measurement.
{"formula": "CuC4N10H10Br2", "space_group": "P-1", "property": "Bader charges", "method": {"name": "r²SCAN+rVV10, with Bader's analysis of the density", "program": "our DFT code", "known_error": "In our tests on over 100 crystals, our DFT code's and VASP's mean charges of an element differed by 0.01 e in the median, and by about 0.3 e at most, in perchlorates, where our DFT code's match a calculation with all the electrons."}, "notes": ["Sites are numbered by element in the order of the structure's list, and are given only where an element's atoms differ by 0.05 e or more.", "A Bader charge is not an oxidation state: in a salt it's usually smaller, and in an alloy it also counts how the atoms share the space.", "Our own script averages the atoms' charges, and gives any maximum of the density on a bond between two like atoms of a non-metal or metalloid to those atoms.", "The remaining notes are on the crystal's structure and ground state.", "r²SCAN binds monovalent Cu in halides too weakly against divalent Cu and the metal, by 0.3 to 0.5 eV for each Cu atom in our tests against measurement. So it makes the real CuCl, CuBr and CuI unstable, and halides with less Cu too stable.", "Without a U, the gap in r²SCAN+rVV10 of a compound with moments on an open d shell can be several times too narrow.", "r²SCAN+rVV10 can choose the wrong magnetic order, or give one to a crystal that really has none."], "caution": "The crystal's structure or ground state is in some doubt; see the notes after the results.", "structure": {"cell": {"a": 5.136, "b": 6.376, "c": 9.022, "alpha": 99.41, "beta": 102.87, "gamma": 90.81}, "sites": [["Cu", "1a", 0, 0, 0], ["C", "2i", 0.3174, 0.7432, 0.53], ["C", "2i", 0.4702, 0.7917, 0.1806], ["N", "2i", 0.1582, 0.8883, 0.299], ["N", "2i", 0.2355, 0.8898, 0.1686], ["N", "2i", 0.3438, 0.7942, 0.3831], ["N", "2i", 0.3868, 0.2327, 0.9308], ["N", "2i", 0.4562, 0.2695, 0.6823], ["H", "2i", 0.2378, 0.5793, 0.5122], ["H", "2i", 0.18, 0.8513, 0.5742], ["H", "2i", 0.2525, 0.3484, 0.918], ["H", "2i", 0.5144, 0.7587, 0.6081], ["H", "2i", 0.4928, 0.7444, 0.9611], ["Br", "2i", 0.0124, 0.6622, 0.8225]], "relaxed_in": "r²SCAN+rVV10", "starting_structure": "a measured one from the Crystallography Open Database"}, "values": {"mean_charges_e": {"Cu": 1.01, "C": 0.93, "N": -0.6, "H": 0.24, "Br": -0.58}, "charges_of_unlike_sites_e": {"C1": 0.29, "C2": 1.58, "N1": -0.04, "N2": -0.74, "N3": -0.33, "N4": -1.24, "N5": -0.65, "H1": 0.1, "H2": 0.12, "H3": 0.46, "H4": 0.09, "H5": 0.45}, "mean_basin_volumes_Å3": {"Cu": 11.3, "C": 7.4, "N": 12.3, "H": 4.9, "Br": 35.5}}, "ground_state": {"method": "r²SCAN+rVV10", "program": "our DFT code", "energy_above_hull_meV_per_atom": 252, "magnetic_order": "ferromagnetic", "kind_of_order_is_decided_in_this_method": false}, "notes_on_the_results": {"notes": ["The remaining notes are on the crystal's structure and ground state.", "The magnetic order is undecided, since the lowest states are too close to rank with confidence.", "The gap depends on the order: in r²SCAN+rVV10 and on the same k-points, another state, with opposed spins and no net moment, has a gap that is 0.08 eV wider."]}, "run_times": {"this_property": ["Our DFT code, r²SCAN+rVV10 single point with Bader charges (27 atoms, 162 k-points, spin-polarised): 59 s on 16 vCPUs (Intel Xeon)."]}}